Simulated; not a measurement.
{"material": "amorphous SiO₂/largely crystalline HfO₂ with an oxide layer of Li", "family": "dipole layers between amorphous silica and largely crystalline hafnia", "design": {"dopant": "Li", "codopant": null, "share": 50}, "added_cations_1e14_per_cm2": {"Li": 7.26}, "method": "Learned potentials made this structure. NEP89 quenched the two films, and PET-MAD relaxed them, and then, with every mass set to 25 u, melted the middle of the stack at 5000 K, held it at 3200 K for 4.5 ps, cooled it to 1400 K in 9 ps and then to 100 K, and relaxed it. r²SCAN at 500 eV (PAW, Γ point, dipole correction) then relaxed it for up to 12 steps, towards 0.12 eV/Å. Atoms tagged 0 stayed where the potentials put them, and those tagged 2 moved as one body. The undoped stacks' and crystalline oxides' values were calculated beforehand in the DFT code, with the same PAW files. A threshold shift is the vacuum step of a blank, which is the same stack with a layer of HfO₂, less this stack's.", "check_against_measurements": "This method missed its check: for six elements, differences between mean shifts were 0.32 V off, where 0.25 was allowed and predicting no change gives 0.44. That supports a large change's direction, and not its size. The other quantities are unchecked. No measured shift was compared for Li.", "limits": "There is no silicon channel, gate metal or fixed charge, and the layer was put at the interface by hand. The potentials have no explicit long-range electrostatics. PET-MAD's energies favour large dipoles more than r²SCAN's do, so it probably exaggerates differences between layers. The slab's free faces can set its gap. The melt's height is fixed by an assumed volume for each oxide, which the added thickness mostly repeats.", "note": "This is one small glass. Its step scatters from glass to glass by 0.6 to 1.2 V, depending on the layer, so only the mean of many is a prediction. A state's shares are as the DFT code divides it among the atoms, and another division would give other shares.", "zero_of_the_shifts": "The blank only adds HfO₂ to HfO₂, which should shift nothing, yet its vacuum step lies 0.26 ± 0.05 V from that of the stack with no layer, for an unknown cause. So the zero of these shifts is unsure by about that much, and those from the blank were mostly more negative than the measured ones.", "threshold_shift_of_all_cells_V": {"mean": -0.852, "standard_error": 0.079, "cells": 126, "mean_from_the_stack_with_no_layer": -0.586}, "r2SCAN": {"vacuum_step_hafnia_less_silica_eV": -1.511, "slab_gap_eV": 3.445, "highest_filled_state_shares": {"O": 0.94, "Si": 0.04, "Hf": 0.0, "Li": 0.02}, "lowest_empty_state_shares": {"O": 0.41, "Si": 0.0, "Hf": 0.59, "Li": 0.0}, "threshold_shift_V": 0.282, "largest_force_left_eV_per_angstrom": 0.117, "dopants": {"Li": {"effective_coordination_number": 2.89, "oxygen_bond_angstrom": 1.93, "share_of_its_oxygens_on_Si": 0.68, "share_of_its_oxygens_on_Hf": 0.64}}, "Si_O_Si_bridges": 41, "oxygens_on_one_Si": 14, "O_O_bonds": 0}, "structure_from_the_learned_potentials": {"cell_angstrom": [10.5, 10.5, 28.0], "elements": "O Si O O Si Si O O O O O Si O Si O Si O O Si O O O O Si Si O Si O Si O Si O O O Si Si O O Si O O O Si O Si O Si Si Si O O O Si Si O O O Si O O O O O O O Si O O O O O O O O O Hf Hf O O O O O O O O Hf O O O O O O O Hf O O O O O O Hf Hf O O O O Hf O Hf Hf O O O Hf Hf O O O O Hf O O O Hf O Hf O O O Hf Hf Hf O Hf O Hf O Hf Hf Hf Hf O O Hf Li O O Li Li Li Li O Li Li Li O", "tags": "100000110010011000101101101111001010101110010001001100001110001000001010212211122222122112221212211112211111122111121221112122222222221111221111111111111111", "positions_angstrom": [[8.85, 9.4, 9.9], [5.124, 1.172, 6.479], [5.323, 3.706, 8.817], [8.865, 1.651, 6.182], [7.66, 2.62, 6.701], [10.136, 1.412, 7.152], [7.467, 2.596, 12.543], [3.487, 0.221, 10.776], [8.237, 4.099, 6.448], [4.528, 6.225, 8.823], [9.829, 9.121, 12.205], [8.641, 9.618, 8.309], [7.549, 8.554, 5.457], [3.54, 0.905, 12.234], [2.948, 2.387, 12.068], [0.167, 6.698, 8.843], [8.772, 8.165, 7.607], [3.753, 8.69, 9.284], [2.699, 9.865, 9.656], [9.89, 0.076, 8.03], [9.288, 4.421, 10.149], [5.088, 1.091, 12.778], [0.75, 8.021, 8.047], [10.24, 8.901, 10.706], [1.894, 10.191, 14.627], [2.434, 0.303, 8.342], [7.386, 7.319, 15.136], [7.139, 5.715, 14.853], [2.327, 3.623, 11.23], [3.385, 4.34, 10.243], [5.025, 7.752, 8.867], [9.002, 6.321, 5.638], [6.186, 1.666, 10.487], [10.246, 2.674, 8.18], [9.121, 2.531, 12.436], [6.013, 2.256, 9.014], [9.632, 1.514, 13.569], [3.163, 4.462, 7.419], [10.107, 3.088, 9.819], [10.498, 6.37, 12.965], [7.383, 10.474, 12.35], [3.552, 1.296, 6.098], [1.809, 5.321, 7.117], [2.744, 10.424, 13.245], [9.44, 5.14, 6.667], [1.423, 5.681, 8.67], [2.34, 0.419, 6.733], [0.572, 4.971, 13.354], [8.935, 7.883, 5.998], [7.305, 10.165, 7.584], [1.216, 9.452, 10.276], [9.817, 3.915, 12.963], [4.047, 4.688, 8.811], [1.264, 8.144, 6.498], [5.156, 1.198, 8.117], [0.493, 4.634, 6.397], [6.229, 7.9, 9.894], [6.544, 1.332, 12.052], [9.481, 2.01, 10.918], [9.471, 5.82, 8.144], [0.996, 1.225, 6.327], [10.416, 8.448, 5.594], [1.024, 4.82, 14.905], [2.024, 6.709, 6.251], [6.22, 2.295, 5.989], [6.49, 9.203, 6.536], [7.465, 2.416, 8.305], [5.609, 8.139, 7.391], [10.226, 7.258, 10.282], [2.268, 9.375, 6.21], [1.167, 3.119, 10.247], [5.518, 10.246, 5.801], [4.373, 5.021, 22.493], [0.086, 3.151, 16.782], [6.857, 10.27, 20.725], [8.332, 3.27, 22.112], [9.172, 6.94, 18.32], [6.079, 8.243, 15.034], [1.822, 4.631, 12.366], [1.607, 3.267, 20.726], [4.375, 8.519, 22.49], [6.854, 3.271, 20.73], [9.58, 3.278, 20.525], [4.375, 1.52, 22.49], [7.724, 7.017, 16.782], [5.742, 5.021, 21.02], [4.333, 10.272, 20.533], [5.523, 3.226, 16.776], [8.032, 3.337, 16.536], [1.608, 6.766, 20.729], [1.933, 1.515, 22.54], [9.627, 1.522, 22.478], [8.096, 5.096, 18.377], [0.494, 5.017, 21.012], [2.49, 6.466, 17.45], [7.187, 8.521, 22.541], [1.932, 5.014, 22.542], [0.617, 10.27, 17.166], [0.16, 4.956, 18.736], [5.116, 6.355, 16.722], [1.526, 1.712, 17.203], [0.497, 8.516, 21.009], [4.329, 6.772, 20.534], [3.116, 8.76, 18.227], [8.331, 8.811, 18.35], [0.254, 1.648, 18.916], [6.876, 1.578, 16.794], [2.087, 1.097, 15.429], [8.905, 10.136, 13.816], [0.498, 1.516, 21.009], [7.188, 1.519, 22.54], [2.552, 8.905, 15.458], [3.145, 1.303, 18.309], [9.603, 10.285, 18.494], [4.321, 3.15, 18.385], [1.933, 8.518, 22.54], [0.347, 9.75, 14.476], [6.856, 6.77, 20.73], [1.61, 10.267, 20.724], [1.172, 5.026, 16.874], [5.185, 4.988, 18.883], [5.535, 8.465, 18.869], [9.626, 5.022, 22.486], [9.264, 3.342, 18.325], [9.628, 8.518, 22.481], [8.333, 6.768, 22.113], [4.328, 3.275, 20.535], [9.58, 6.771, 20.524], [7.186, 5.02, 22.543], [3.078, 3.266, 22.119], [8.334, 10.268, 22.11], [5.745, 1.519, 21.018], [9.583, 10.27, 20.524], [3.08, 10.266, 22.116], [0.033, 6.864, 16.804], [6.742, 5.059, 16.726], [0.288, 8.421, 18.907], [4.265, 6.867, 18.385], [3.079, 6.766, 22.119], [5.746, 8.52, 21.018], [4.473, 10.26, 18.415], [2.591, 3.628, 17.433], [5.536, 10.495, 16.773], [1.484, 8.347, 17.137], [4.398, 7.634, 15.356], [5.628, 1.564, 18.881], [8.583, 8.179, 14.474], [9.475, 2.907, 15.136], [5.944, 10.046, 14.9], [10.364, 7.923, 13.711], [7.148, 9.035, 10.952], [8.315, 1.366, 18.184], [9.601, 5.752, 11.487], [7.912, 5.317, 9.321], [6.74, 8.638, 17.325], [7.689, 0.55, 15.288]]}, "structure_after_r2SCAN": {"cell_angstrom": [10.5, 10.5, 28.0], "elements": "O Si O O Si Si O O O O O Si O Si O Si O O Si O O O O Si Si O Si O Si O Si O O O Si Si O O Si O O O Si O Si O Si Si Si O O O Si Si O O O Si O O O O O O O Si O O O O O O O O O Hf Hf O O O O O O O O Hf O O O O O O O Hf O O O O O O Hf Hf O O O O Hf O Hf Hf O O O Hf Hf O O O O Hf O O O Hf O Hf O O O Hf Hf Hf O Hf O Hf O Hf Hf Hf Hf O O Hf Li O O Li Li Li Li O Li Li Li O", "tags": "100000110010011000101101101111001010101110010001001100001110001000001010212211122222122112221212211112211111122111121221112122222222221111221111111111111111", "positions_angstrom": [[8.855, 9.393, 9.895], [5.124, 1.172, 6.479], [5.323, 3.706, 8.817], [8.865, 1.651, 6.182], [7.66, 2.62, 6.701], [10.136, 1.412, 7.152], [7.446, 2.566, 12.532], [3.493, 0.236, 10.75], [8.237, 4.099, 6.448], [4.528, 6.225, 8.823], [9.819, 9.088, 12.181], [8.641, 9.618, 8.309], [7.549, 8.554, 5.457], [3.542, 0.888, 12.216], [2.982, 2.385, 12.076], [0.167, 6.698, 8.843], [8.772, 8.165, 7.607], [3.753, 8.69, 9.284], [2.703, 9.864, 9.647], [9.89, 0.076, 8.03], [9.328, 4.406, 10.149], [5.088, 1.047, 12.773], [0.75, 8.021, 8.047], [10.247, 8.891, 10.687], [1.874, 10.133, 14.561], [2.434, 0.303, 8.342], [7.321, 7.254, 15.002], [7.068, 5.649, 14.708], [2.334, 3.588, 11.211], [3.377, 4.331, 10.234], [5.025, 7.752, 8.867], [9.002, 6.321, 5.638], [6.169, 1.659, 10.482], [10.246, 2.674, 8.18], [9.097, 2.49, 12.406], [6.013, 2.256, 9.014], [9.595, 1.466, 13.541], [3.163, 4.462, 7.419], [10.125, 3.063, 9.813], [10.457, 6.326, 12.924], [7.378, 10.445, 12.306], [3.552, 1.296, 6.098], [1.809, 5.321, 7.117], [2.722, 10.388, 13.186], [9.44, 5.14, 6.667], [1.423, 5.681, 8.67], [2.34, 0.419, 6.733], [0.542, 4.929, 13.302], [8.935, 7.883, 5.998], [7.305, 10.165, 7.584], [1.228, 9.442, 10.278], [9.788, 3.866, 12.951], [4.047, 4.688, 8.811], [1.264, 8.144, 6.498], [5.156, 1.198, 8.117], [0.493, 4.634, 6.397], [6.225, 7.901, 9.896], [6.534, 1.301, 12.034], [9.462, 1.984, 10.888], [9.471, 5.82, 8.144], [0.996, 1.225, 6.327], [10.416, 8.448, 5.594], [1.013, 4.768, 14.839], [2.024, 6.709, 6.251], [6.22, 2.295, 5.989], [6.49, 9.203, 6.536], [7.465, 2.416, 8.305], [5.609, 8.139, 7.391], [10.223, 7.253, 10.278], [2.268, 9.375, 6.21], [1.186, 3.035, 10.24], [5.518, 10.246, 5.801], [4.249, 4.961, 22.355], [-0.012, 3.104, 16.67], [6.733, 10.21, 20.588], [8.208, 3.21, 21.974], [9.068, 6.878, 18.179], [6.018, 8.179, 14.885], [1.793, 4.605, 12.319], [1.483, 3.207, 20.589], [4.251, 8.459, 22.352], [6.73, 3.211, 20.592], [9.456, 3.218, 20.387], [4.251, 1.46, 22.352], [7.629, 6.944, 16.646], [5.618, 4.961, 20.882], [4.208, 10.212, 20.395], [5.42, 3.167, 16.637], [7.933, 3.262, 16.402], [1.483, 6.707, 20.591], [1.809, 1.455, 22.402], [9.503, 1.462, 22.341], [7.996, 5.031, 18.228], [0.37, 4.957, 20.874], [2.387, 6.418, 17.372], [7.063, 8.461, 22.403], [1.808, 4.954, 22.404], [0.524, 10.217, 17.062], [0.048, 4.9, 18.63], [5.008, 6.285, 16.575], [1.433, 1.666, 17.109], [0.373, 8.456, 20.872], [4.205, 6.712, 20.396], [3.009, 8.712, 18.116], [8.227, 8.754, 18.198], [0.143, 1.589, 18.79], [6.77, 1.512, 16.69], [2.062, 1.03, 15.371], [8.888, 10.081, 13.776], [0.373, 1.456, 20.871], [7.064, 1.459, 22.402], [2.51, 8.832, 15.369], [3.047, 1.255, 18.206], [9.489, 10.226, 18.356], [4.228, 3.096, 18.248], [1.809, 8.458, 22.402], [0.322, 9.693, 14.429], [6.732, 6.71, 20.592], [1.486, 10.207, 20.586], [1.088, 4.975, 16.798], [5.086, 4.932, 18.751], [5.442, 8.414, 18.724], [9.502, 4.962, 22.348], [9.154, 3.278, 18.198], [9.503, 8.458, 22.343], [8.209, 6.708, 21.976], [4.203, 3.215, 20.397], [9.456, 6.711, 20.387], [7.061, 4.96, 22.405], [2.954, 3.206, 21.981], [8.21, 10.208, 21.972], [5.62, 1.459, 20.881], [9.459, 10.21, 20.387], [2.956, 10.206, 21.978], [-0.061, 6.805, 16.679], [6.655, 4.985, 16.56], [0.175, 8.365, 18.776], [4.182, 6.814, 18.241], [2.955, 6.706, 21.981], [5.621, 8.46, 20.88], [4.366, 10.202, 18.273], [2.489, 3.576, 17.349], [5.414, 10.442, 16.628], [1.389, 8.292, 17.026], [4.339, 7.515, 15.149], [5.534, 1.504, 18.74], [8.537, 8.111, 14.379], [9.393, 2.895, 15.037], [5.887, 9.982, 14.792], [10.338, 7.871, 13.686], [7.173, 8.984, 10.959], [8.204, 1.316, 18.086], [9.517, 5.764, 11.474], [7.942, 5.265, 9.287], [6.63, 8.579, 17.168], [7.64, 0.451, 15.24]]}, "run_times": ["melt and quench of 2 cells with the learned potential PET-MAD, 64 runs (156 atoms): 1,979 to 5,468 s each on 4 vCPUs (AMD EPYC, Intel Xeon).", "r²SCAN relaxation, 126 runs (156 atoms): 79 to 797 s each on 16 vCPUs (AMD EPYC, Intel Xeon).", "HSE06 single point, 4 runs (156 atoms): 360 to 636 s each on 16 vCPUs (AMD EPYC, Intel Xeon)."]}